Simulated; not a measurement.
{"formula": "C18H10BF2N3", "space_group": "P-1", "property": "orbital make-up of the electronic states", "method": {"name": "r²SCAN+rVV10, with Löwdin's projections of the states", "program": "our DFT code", "known_error": "In our tests on 61 crystals, our DFT code and VASP agreed within 0.05 eV on a centre and 1 point on a share nine times in ten, but another choice of orbitals often changes a share by 10 to 60% of itself, and typically moves a centre by 0.1 eV, or by 0.3 for an early metal's d and 0.7 for a metal's p."}, "notes": ["Our DFT code projects the states on free atoms' orbitals, made orthogonal by Löwdin's method, and our own script averages over energy, so counts and shares are approximate.", "A shell's centre is the mean energy of the middle 80% of its filled states, over all its element's atoms, and its marks are the means around their 10% and 90% points. Its count includes its share of the bonds, so a formally empty shell has one too.", "What a shell has below the lowest energy that is counted, as in the 2s bands of N, O and F, is left out, so its count can be short.", "Energies are from the valence-band top, and states are counted down to −12 eV. A shell may have gaps between its marks, so its centre is a mean and needn't be a level. Weight in a distant band can pull a mark far out, and the centre too.", "The shares of the highest filled and the lowest empty state are means over any states that are degenerate with them. Those within 0.3 eV can differ, since a flatter band nearby can outweigh that state.", "The rest of the states lies in shells that aren't named, such as most elements' outer s, or in no orbital, as between the atoms."], "caution": "The crystal's structure or ground state is in some doubt; see the notes after the results.", "values": {"filled_shells": {"C 2p": {"electrons_per_atom": 2.6, "centre_eV": -5.33, "lower_mark_eV": -9.5, "upper_mark_eV": -1.7}, "H 1s": {"electrons_per_atom": 0.7, "centre_eV": -6.29, "lower_mark_eV": -9.7, "upper_mark_eV": -3.7}, "B 2p": {"electrons_per_atom": 1.0, "centre_eV": -7.37, "lower_mark_eV": -9.8, "upper_mark_eV": -4.8}, "N 2p": {"electrons_per_atom": 3.4, "centre_eV": -5.12, "lower_mark_eV": -9.3, "upper_mark_eV": -2.1}, "F 2p": {"electrons_per_atom": 5.5, "centre_eV": -5.35, "lower_mark_eV": -8.0, "upper_mark_eV": -3.7}}, "shares_within_0.3_eV_of_the_valence_band_top_percent": {"C 2p": 77, "N 2p": 21, "F 2p": 1, "the rest": 1}, "shares_within_0.3_eV_of_the_conduction_band_bottom_percent": {"C 2p": 87, "N 2p": 10, "the rest": 2}, "shares_of_the_highest_filled_state_percent": {"C 2p": 75, "N 2p": 23, "F 2p": 1, "the rest": 1}, "shares_of_the_lowest_empty_state_percent": {"C 2p": 86, "N 2p": 11, "the rest": 2}}, "structure": {"cell": {"a": 7.17, "b": 9.019, "c": 11.394, "alpha": 80.47, "beta": 71.76, "gamma": 68.66}, "sites": [["C", "2i", 0.1956, 0.3342, 0.0383], ["C", "2i", 0.2107, 0.2753, 0.9295], ["C", "2i", 0.2064, 0.2389, 0.1489], ["C", "2i", 0.2359, 0.6244, 0.6271], ["C", "2i", 0.236, 0.4979, 0.5707], ["C", "2i", 0.2287, 0.08, 0.1479], ["C", "2i", 0.237, 0.113, 0.9253], ["C", "2i", 0.2437, 0.7637, 0.5583], ["C", "2i", 0.2415, 0.0234, 0.0373], ["C", "2i", 0.2469, 0.5172, 0.4472], ["C", "2i", 0.2464, 0.9416, 0.2358], ["C", "2i", 0.2511, 0.7797, 0.4326], ["C", "2i", 0.2495, 0.9255, 0.3592], ["C", "2i", 0.2545, 0.0521, 0.4142], ["C", "2i", 0.2651, 0.0279, 0.8232], ["C", "2i", 0.2661, 0.8611, 0.0541], ["C", "2i", 0.2965, 0.8662, 0.8398], ["C", "2i", 0.296, 0.7784, 0.9551], ["H", "2i", 0.1783, 0.4584, 0.039], ["H", "2i", 0.2036, 0.3544, 0.8472], ["H", "2i", 0.1999, 0.2914, 0.2296], ["H", "2i", 0.2275, 0.3866, 0.6204], ["H", "2i", 0.2308, 0.6124, 0.7241], ["H", "2i", 0.2424, 0.8644, 0.599], ["H", "2i", 0.2511, 0.4226, 0.3982], ["H", "2i", 0.2658, 0.0886, 0.7325], ["H", "2i", 0.3288, 0.8003, 0.7606], ["H", "2i", 0.3254, 0.6514, 0.9613], ["B", "2i", 0.2783, 0.6488, 0.2376], ["N", "2i", 0.2549, 0.6537, 0.3792], ["N", "2i", 0.2608, 0.1535, 0.4623], ["N", "2i", 0.2638, 0.8146, 0.1779], ["F", "2i", 0.1201, 0.6021, 0.2261], ["F", "2i", 0.4701, 0.5352, 0.1867]], "relaxed_in": "r²SCAN+rVV10", "starting_structure": "a measured one from the Crystallography Open Database"}, "ground_state": {"method": "r²SCAN+rVV10", "program": "our DFT code", "energy_above_hull_meV_per_atom": 219, "magnetic_order": "none"}, "notes_on_the_results": {"notes": ["The remaining notes are on the crystal's structure and ground state.", "Its volume ends 6% smaller than in the measured structure from which it began. The calculation leaves out thermal and zero-point expansion.", "In our tests on crystals of molecules, so narrow a gap in r²SCAN+rVV10 was typically 25 to 40% narrower than HSE06's, which may itself be too narrow."]}, "run_times": {"this_property": ["Our DFT code, r²SCAN+rVV10 single point with density of states (68 atoms, 36 k-points, 315-point k-mesh for the density of states): 5.2 min on 16 vCPUs (Intel Xeon)."]}}